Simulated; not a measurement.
{"formula": "Ca3In8", "space_group": "C2/m", "property": "electric field gradients and quadrupole couplings", "method": {"name": "r²SCAN", "program": "dft", "known_error": "In our tests on 74 crystals, 83 quadrupole couplings of various elements lay typically 10% from the measured ones, and within 25% four times in five, though small ones can be far off."}, "notes": ["The gradients are for atoms at rest. Vzz is the tensor's principal value of largest size. A coupling is the size of eQVzz/h, for the isotope's tabulated quadrupole moment Q (Stone, IAEA, INDC(NDS)-0833, 2021). A site's number counts its element's sites in the structure's order.", "Spin–orbit coupling is left out, which can move the gradients at and beside In. In our tests it moved some heavy elements' by next to nothing, and Bi's in Bi₂Se₃ by over half.", "The remaining notes are on the crystal's structure and ground state.", "The crystal's structure is within 0.1 Å of space group Immm."], "caution": "Some of these results are doubtful; see the notes after them.", "structure": {"cell": {"a": 30.307, "b": 3.808, "c": 5.263, "beta": 99.85}, "sites": [["Ca", "2a", 0, 0, 0], ["Ca", "4i", 0.1405, 0, 0.6412], ["In", "4i", 0.2641, 0, 0.2637], ["In", "4i", 0.3126, 0, 0.8114], ["In", "4i", 0.408, 0, 0.908], ["In", "4i", 0.4522, 0, 0.4518]], "relaxed_in": "r²SCAN", "starting_structure": "a calculated one from the Alexandria database"}, "values": {"sites": {"Ca1": {"Vzz_1e21_V_per_m2": 0.74, "asymmetry": 0.62, "isotope": "43Ca", "quadrupole_coupling_size_MHz": 0.73, "highest_NQR_line_MHz": 0.15}, "Ca2": {"Vzz_1e21_V_per_m2": 0.38, "asymmetry": 0.8, "isotope": "43Ca", "quadrupole_coupling_size_MHz": 0.373, "highest_NQR_line_MHz": 0.074}, "In1": {"Vzz_1e21_V_per_m2": -9.08, "asymmetry": 0.33, "Vzz_axis": "at 40° to its shortest bond (to In)", "isotope": "115In", "quadrupole_coupling_size_MHz": 170, "highest_NQR_line_MHz": 28.0}, "In2": {"Vzz_1e21_V_per_m2": 8.53, "asymmetry": 0.36, "Vzz_axis": "along b", "isotope": "115In", "quadrupole_coupling_size_MHz": 159, "highest_NQR_line_MHz": 26.3}, "In3": {"Vzz_1e21_V_per_m2": 5.24, "asymmetry": 0.56, "Vzz_axis": "along b", "isotope": "115In", "quadrupole_coupling_size_MHz": 97.9, "highest_NQR_line_MHz": 15.9}, "In4": {"Vzz_1e21_V_per_m2": -8.17, "asymmetry": 0.93, "Vzz_axis": "towards a neighbouring In", "isotope": "115In", "quadrupole_coupling_size_MHz": 152, "highest_NQR_line_MHz": 23.5}}}, "ground_state": {"method": "r²SCAN", "program": "dft", "energy_above_hull_meV_per_atom": 105, "magnetic_order": "none"}, "notes_on_the_results": {"notes": ["By Löwdin's projections, In1's p orbital along the axis of Vzz holds 0.76 electrons, and the two across it 0.58 each on average; In2's p orbital along the axis of Vzz holds 0.65 electrons, and the two across it 0.77 each on average; In4's p orbital along the axis of Vzz holds 0.81 electrons, and the two across it 0.73 each on average. These counts move charge from anions to cations, so they compare only between sites with like neighbours, and to about 0.03 electron. In our tests an imbalance of under 0.2 electron followed the gradient poorly.", "At Ca1 and Ca2, a coarser mesh of k-points may change the gradient by up to a quarter, or by 0.04 × 10²¹ V/m² where it is small.", "Where the asymmetry is near 1, Vzz's sign and axis say little.", "The remaining notes are on the crystal's structure and ground state.", "The crystal's relaxation began in space group P-1 with 11 atoms in the primitive cell, and ended within 0.03 Å of the higher symmetry of space group C2/m.", "Started from a learned potential's guess instead, DFT relaxes the crystal into another form, with space group P-1 and 28.29 Å³ per atom, which is 14 meV per atom lower, and which the energy above the hull doesn't count."]}, "run_times": {"this_property": ["r²SCAN single point with electric field gradients, 2 runs (11 atoms): 20 s (330 k-points) and 33 s (720 k-points) on 16 vCPUs (AMD EPYC).", "r²SCAN single point (11 atoms, 330 k-points): 33 s on 16 vCPUs (AMD EPYC).", "Together these used 23 vCPU-minutes."]}}